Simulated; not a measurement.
{"formula": "Ag2CdO4", "space_group": "I4_1/a", "property": "point defect", "of": {"defect": "F on O's site"}, "method": {"name": "r²SCAN supercell at one k-point, searched from several starting structures in PBEsol, corrected for its size, and set against HSE06's band edges", "program": "VASP 6.6.1, with our DFT code for the band edges and the permittivity, and pydefect 0.10.1 for the correction", "known_error": "Twenty donors' levels were 0.15 eV from measured ones on average, but the seven deeper than 0.1 eV were 0.4 off and the worst 1.4; formation energies were 0.5 eV off for Schottky and Frenkel pairs, nearly all in halides, and a like calculation of neutral oxygen vacancies was 0.8 eV off."}, "notes": ["Charges from +1 to −1 were calculated, in a supercell of 70 atoms whose images lie 10.0 Å apart. There, at one mean-value k-point, away from Γ, VASP relaxed eleven defect structures with PBEsol, and then, with r²SCAN, the best at each charge that the defect held. A relaxation stops, often at its first step in the second functional, once it is predicted to gain under 4 meV more in the first or 8 meV in the second, and that gain is counted. One that runs out of steps may have up to 50 meV left. The size correction (after Kumagai and Oba) uses a static permittivity of 11.9 to 16.8 by axis.", "Only the nearest neighbours are listed, so longer bonds may be left out.", "The remaining notes are on the crystal's structure and ground state.", "The gap of an oxide of Zn, Cd, In or tetravalent Sn in r²SCAN is often half the real one."], "caution": "Some of these results are doubtful; see the notes after them.", "values": {"host_band_gap_eV": 2.15, "stable_charges": [1, 0], "further_charges_may_be_stable": true, "transition_levels": [{"charges": "+1/0", "above_valence_band_eV": null, "below_conduction_band_eV": null}], "formation_energy_with_fermi_level_at_valence_band_top_eV": {"+1": -0.63, "0": null, "-1": 3.14}, "formation_energy_with_fermi_level_in_mid_gap_eV": 0.45, "growth_for_these_energies": {"chemical_potentials_from_elements_at_0_K_eV": {"F": -2.56, "O": -0.14}, "in_equilibrium_with": ["solid AgO from the Materials Project", "solid CdO from the Materials Project", "solid Cd₄OF₆ from the Materials Project"]}, "unpaired_electrons": {"+1": 0, "0": 1}}, "structure": {"origin_choice": 2, "cell": {"a": 5.874, "c": 10.033}, "sites": [["Ag", "8c", 0, 0, 0], ["Cd", "4b", 0, 0.25, 0.625], ["O", "16f", 0.1541, 0.0503, 0.8245]], "relaxed_in": "r²SCAN", "starting_structure": "a guess, made by putting other elements into another crystal's structure, and relaxing or resizing it with learned potentials"}, "ground_state": {"method": "r²SCAN", "program": "our DFT code", "energy_above_hull_meV_per_atom": 0, "magnetic_order": "none"}, "notes_on_the_results": {"notes": ["Aligned by the mean electrostatic potential, HSE06's valence-band top lies 0.87 eV below r²SCAN's, and its conduction-band bottom 0.21 eV above r²SCAN's, whose gap is 1.08 eV with the supercell's settings. Unless it is said below, a deep level stays put while those edges move, so its depth changes by that edge's shift.", "It isn't known whether the defect can turn negative.", "At a charge of +1, it has 2 Ag at 2.07 Å and 1 Cd at 2.52 Å, where O had 2 Ag at 2.00 Å and 1 Cd at 2.40 Å. At a charge of 0 the defect has the localised electron. 33% of its orbital is on one Ag, with 40% in all on three O nearby. The Ag's 3 bonds to O, of 1.97 to 1.99 Å, lengthen by between 0.07 and 0.10 Å, and its bond to F, of 2.08 Å, lengthens by 0.13 Å.", "By these energies the crystal can't form from O₂ at 1000 K and 1 bar (−1.10 eV for O), so the growth that needs the least of that gas is taken, whether or not it is the best.", "The following capture's numbers are only for information, and aren't settled, since the energy of one of its two charges isn't. At a charge of 0 the defect can capture a hole from the valence-band top, which frees 1.58 eV. The atoms then move, by 1.5 amu^½ Å in mass-weighted distance, and give 0.30 eV to phonons, so the emission peaks at 1.27 eV. Of that relaxation, 0.07 eV is the correction for the cell's size, mostly for the ions' polarisation beyond it. The motion and its forces are only those within the cell. By the forces that set off that motion, the phonons' mean energy is 48 meV, and so the Huang–Rhys factor is 6.3. That makes the band 0.28 eV wide at half its height in the cold, and 0.33 eV at 300 K. The two states' parabolas cross 1.3 eV up, which is the classical barrier to capture without light. Any error in HSE06's gap passes into these energies.", "At a charge of 0 the electron is loosely trapped. In our tests such ones came out up to 1.1 eV deeper than in HSE06, so that charge's energy and levels aren't settled.", "These numbers aren't settled, and are only for information. With the Fermi level at the valence-band top, the formation energy came out at 0.94 eV at a charge of 0. A localised carrier's energy is from an orbital of the distorted cell without it, and moves with its band edge from r²SCAN to HSE06. Counted from the valence-band top, the runs put the level (+1/0) at 1.57 eV.", "With the Fermi level less than 0.63 eV above the valence-band top its energy is below zero, so it would form until it had pushed the Fermi level back."]}, "run_times": {"this_property": ["Our DFT code, r²SCAN single point (14 atoms, 4×4×4 k-mesh): 5 s on 4 vCPUs (AMD EPYC).", "Our DFT code, HSE06 single point with band energies (14 atoms, 5×5×5 k-mesh, bands at 2 k-points): 81 s on 16 vCPUs (AMD EPYC).", "Our DFT code, r²SCAN single point with band energies (14 atoms, 5×5×5 k-mesh, bands at 4 k-points): 9 s on 4 vCPUs (AMD EPYC).", "Our DFT code, r²SCAN DFPT Γ-point phonons, permittivity and Born charges with their ground state (14 atoms, 128 k-points, further k-points of its own for the field's response): 59 s on 16 vCPUs (AMD EPYC).", "pydefect, finite-size charge corrections, 14 runs: 2 to 5 s each on 4 vCPUs, summing to 40 s.", "Its runs, timed or not, include those on the perfect crystal, and any on an element, but not those behind its hull of competing phases."]}}